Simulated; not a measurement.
{"formula": "ZnSb4(NH3)6S7", "space_group": "P-1", "property": "orbital make-up of the electronic states", "method": {"name": "r²SCAN+rVV10, with Löwdin's projections of the states", "program": "our DFT code", "known_error": "In our tests on 61 crystals, our DFT code and VASP agreed within 0.05 eV on a centre and 1 point on a share nine times in ten, but another choice of orbitals often changes a share by 10 to 60% of itself, and typically moves a centre by 0.1 eV, or by 0.3 for an early metal's d and 0.7 for a metal's p."}, "notes": ["Our DFT code projects the states on free atoms' orbitals, made orthogonal by Löwdin's method, and our own script averages over energy, so counts and shares are approximate.", "A shell's centre is the mean energy of the middle 80% of its filled states, over all its element's atoms, and its marks are the means around their 10% and 90% points. Its count includes its share of the bonds, so a formally empty shell has one too.", "What a shell has below the lowest energy that is counted, as in the 2s bands of N, O and F, is left out, so its count can be short.", "In our tests against measurement (in arXiv:1505.05245 and arXiv:2007.11150), r²SCAN put the d states of Zn and Cd 1.6 to 3.2 eV too high.", "Energies are from the valence-band top, and states are counted down to −12 eV, or −17 for Zn 3d and Sb 5s. A shell may have gaps between its marks, so its centre is a mean and needn't be a level. Weight in a distant band can pull a mark far out, and the centre too.", "The shares of the highest filled and the lowest empty state are means over any states that are degenerate with them. Those within 0.3 eV can differ, since a flatter band nearby can outweigh that state.", "The rest of the states lies in shells that aren't named, such as most elements' outer s, or in no orbital, as between the atoms. Most metals' empty p shells aren't projected on, so their neighbours' counts and shares take in part of that weight.", "These states are calculated without spin–orbit coupling, which would split Sb 5p.", "The remaining notes are on the crystal's structure and ground state.", "The gap in r²SCAN+rVV10 is typically 20 to 30% too narrow, by our tests."], "structure": {"cell": {"a": 7.16, "b": 11.677, "c": 12.421, "alpha": 104.56, "beta": 89.63, "gamma": 99.84}, "sites": [["Zn", "2i", 0.17, 0.2453, 0.3397], ["Sb", "2i", 0.1864, 0.216, 0.815], ["Sb", "2i", 0.2626, 0.5238, 1.0025], ["Sb", "2i", 0.2839, 0.7016, 0.2865], ["Sb", "2i", 0.3772, 0.8851, 0.0635], ["N", "2i", -0.0069, 0.3736, 0.3124], ["N", "2i", 0.0883, 0.8644, 0.6249], ["N", "2i", 0.1366, 0.1481, 0.1628], ["N", "2i", 0.2091, 0.3485, 0.5111], ["N", "2i", 0.3493, 0.1233, 0.372], ["N", "2i", 0.4279, 0.3593, 0.3076], ["H", "2i", 0.0664, 0.1923, 0.1198], ["H", "2i", 0.0503, 0.6293, 0.7664], ["H", "2i", 0.0676, 0.9341, 0.5937], ["H", "2i", 0.0658, 0.4585, 0.3456], ["H", "2i", 0.122, 0.3109, 0.5629], ["H", "2i", 0.1245, 0.6353, 0.6418], ["H", "2i", 0.0624, 0.0629, 0.1471], ["H", "2i", 0.1611, 0.8124, 0.5666], ["H", "2i", 0.1772, 0.8998, 0.6932], ["H", "2i", 0.1849, 0.4336, 0.5203], ["H", "2i", 0.2645, 0.1451, 0.1269], ["H", "2i", 0.2768, 0.0408, 0.3744], ["H", "2i", 0.3452, 0.3562, 0.5401], ["H", "2i", 0.4167, 0.4481, 0.332], ["H", "2i", 0.4478, 0.1068, 0.3132], ["H", "2i", 0.4237, 0.1583, 0.4461], ["H", "2i", 0.4673, 0.651, 0.6424], ["H", "2i", 0.4731, 0.3427, 0.2281], ["S", "2i", 0.0336, 0.6481, 0.9799], ["S", "2i", 0.0579, 0.8429, 0.3471], ["S", "2i", 0.2806, 0.4235, 0.8005], ["S", "2i", 0.3048, 0.6394, 0.4513], ["S", "2i", 0.344, 0.9483, 0.8864], ["S", "2i", 0.4362, 0.1329, 0.6915], ["S", "2i", 0.4663, 0.2835, 0.0151]], "relaxed_in": "r²SCAN+rVV10", "starting_structure": "a calculated one from the Materials Project"}, "values": {"filled_shells": {"Zn 3d": {"electrons_per_atom": 10.0, "centre_eV": -4.52, "lower_mark_eV": -5.2, "upper_mark_eV": -2.8}, "Sb 5s": {"electrons_per_atom": 1.8, "centre_eV": -8.16, "lower_mark_eV": -13.5, "upper_mark_eV": -1.3}, "Sb 5p": {"electrons_per_atom": 2.2, "centre_eV": -3.11, "lower_mark_eV": -5.5, "upper_mark_eV": -1.1}, "N 2p": {"electrons_per_atom": 4.4, "centre_eV": -5.68, "lower_mark_eV": -7.5, "upper_mark_eV": -1.7}, "H 1s": {"electrons_per_atom": 0.5, "centre_eV": -7.05, "lower_mark_eV": -7.7, "upper_mark_eV": -5.7}, "S 3p": {"electrons_per_atom": 4.6, "centre_eV": -1.99, "lower_mark_eV": -5.0, "upper_mark_eV": -0.4}}, "shares_within_0.3_eV_of_the_valence_band_top_percent": {"S 3p": 72, "Sb 5s": 13, "Sb 5p": 11, "N 2p": 2, "H 1s": 1, "the rest": 2}, "shares_within_0.3_eV_of_the_conduction_band_bottom_percent": {"Sb 5p": 56, "S 3p": 25, "Sb 5s": 4, "H 1s": 1, "N 2p": 1, "the rest": 13}, "shares_of_the_highest_filled_state_percent": {"S 3p": 66, "Sb 5s": 16, "Sb 5p": 13, "N 2p": 2, "the rest": 2}, "shares_of_the_lowest_empty_state_percent": {"Sb 5p": 58, "S 3p": 22, "Sb 5s": 3, "H 1s": 2, "N 2p": 1, "the rest": 15}}, "ground_state": {"method": "r²SCAN+rVV10", "program": "our DFT code", "energy_above_hull_meV_per_atom": 0, "magnetic_order": "none"}, "run_times": {"this_property": ["Our DFT code, r²SCAN+rVV10 single point with density of states (72 atoms, 36 k-points, 200-point k-mesh for the density of states): 5.2 min on 16 vCPUs (AMD EPYC)."]}}